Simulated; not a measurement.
{"formula": "Ag3Ga(PO4)2", "space_group": "C2/m", "property": "electronic permittivity and Born charges", "method": {"name": "HSE06 perturbation theory, with the ions held, on the structure from r²SCAN", "program": "dft", "known_error": "In our tests of HSE06 on 19 crystals without moments, the electronic permittivity was typically 2% from the measured one, and at worst 35% too low."}, "notes": ["The indices and the reflectance, at normal incidence, hold well below the gap and above the vibrations, and the polarisability is by Clausius and Mossotti's relation. A single permittivity is a mean over directions, and the single index and the reflectance follow from the mean electronic permittivity. The principal indices are listed lowest first, and the birefringence is their spread.", "Tensors have x along a and y in the plane of a and b, and a Born tensor is that of the atom at its site's listed position, with a row for each direction of the field. An element's sites are numbered in the structure's order.", "The remaining notes are on the crystal's structure and ground state.", "r²SCAN puts Cu's and Ag's filled d levels too high, so such a compound's gap is typically 0.8 to 1.5 eV too narrow, and can close."], "caution": "Some of these results are doubtful; see the notes after them.", "values": {"electronic_permittivity": 3.48, "refractive_index": 1.87, "principal_refractive_indices": [1.844, 1.867, 1.884], "birefringence": 0.041, "reflectance_below_the_gap": 0.091, "electronic_polarisability_Å3_per_formula_unit": 17.9, "electronic_permittivity_tensor": [[3.54, 0, -0.05], [0, 3.49, 0], [-0.05, 0, 3.42]], "born_charges_e": [{"site": "Ag1", "mean": 1.27, "tensor": [[1.55, 0, 0.05], [0, 0.87, 0], [0.14, 0, 1.38]]}, {"site": "Ag2", "mean": 1.39, "tensor": [[1.4, 0, -0.38], [0, 1.36, 0], [-0.28, 0, 1.39]]}, {"site": "Ga", "mean": 3.75, "tensor": [[3.72, 0, 0.33], [0, 3.8, 0], [-0.29, 0, 3.74]]}, {"site": "P", "mean": 3.67, "tensor": [[3.74, 0, 0.03], [0, 3.62, 0], [0.08, 0, 3.67]]}, {"site": "O1", "mean": -1.85, "tensor": [[-2.36, 0, 0.72], [0, -1.17, 0], [0.81, 0, -2.02]]}, {"site": "O2", "mean": -1.82, "tensor": [[-1.73, 0, -0.45], [0, -1.39, 0], [-0.44, 0, -2.34]]}, {"site": "O3", "mean": -1.95, "tensor": [[-1.84, -0.58, -0.06], [-0.58, -2.37, -0.25], [-0.05, -0.35, -1.63]]}]}, "structure": {"cell": {"a": 8.454, "b": 5.277, "c": 7.443, "beta": 95.47}, "sites": [["Ag", "2a", 0, 0, 0], ["Ag", "4i", 0.3493, 0, 0.8403], ["Ga", "2c", 0, 0, 0.5], ["P", "4i", 0.3351, 0, 0.3042], ["O", "4i", 0.2215, 0, 0.4496], ["O", "4i", 0.2455, 0, 0.1132], ["O", "8j", 0.055, 0.2632, 0.6851]], "relaxed_in": "r²SCAN", "starting_structure": "a calculated one, made by putting other elements into a structure from the Materials Project or the Crystallography Open Database and relaxing it with the learned potential PET-OMat"}, "ground_state": {"method": "r²SCAN", "program": "dft", "energy_above_hull_meV_per_atom": 14, "magnetic_order": "none"}, "notes_on_the_results": {"notes": ["The structure's stability wasn't tested in HSE06. In r²SCAN a vibration at Γ is imaginary, at 73i cm⁻¹."]}, "run_times": {"this_property": ["HSE06 single point (14 atoms, 30 k-points): 16 s on 16 vCPUs (AMD EPYC).", "HSE06 DFPT permittivity and Born charges with their ground state (14 atoms, 30 k-points): 4.3 min on 16 vCPUs (AMD EPYC).", "Together these used 73 vCPU-minutes."]}}